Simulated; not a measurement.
{"material": "amorphous Al₀.₅Zr₀.₅O₁.₅N₀.₁₇ on 4H-SiC", "family": "amorphous insulators on GaN and silicon carbide", "design": {"channel": "4H-SiC", "host": "Zr", "guest": "Al", "share": 0.5, "nitrogen": 0.1}, "what": "one cell of amorphous Al₀.₅Zr₀.₅O₁.₅N₀.₁₇", "formula": "Al21Zr21N7O63", "method": "Quenched from the melt with the learned potential PET-MAD, which also gave the vibrations, and relaxed with its cell in r²SCAN (our DFT code). The gap with vibrations is from one snapshot, so its difference from the gap at rest is noisy. A gap is at Γ. It passes over one filled level for every 20 anions, and up to as many empty ones that are spread over fewer than ten atoms. The optical permittivity is from r²SCAN in VASP.", "check_against_measurements": {"summary": "Barriers for holes were compared with 18 photoemission values from three groups, mostly of simple oxides on GaN. A change of insulator within one group's values was 0.63 eV off, against 1.03 eV for predicting no change, but among the metal oxides alone it was hardly better than predicting no change. Barriers for electrons failed the same check (1.6 eV off, no better than no change), and oxynitrides, the interface's own dipole and the other properties are unchecked.", "properties": {"barrier for holes": {"bar": "missed, with an error in a change of 0.63 eV, where 0.5 was allowed and predicting no change gives 1.03", "least_change_taken_as_resolved": "0.65 eV"}}, "failed": {"barrier for electrons": "an error in a change of 1.63 eV, against a bar of 0.50 and 1.60 for predicting no change"}}, "known_limit": "Against 12 measured cases on GaN and SiC, ten of this method's conduction edges were within about 0.8 eV, as often high as low. MgO's was about 3 eV too low, and that of an oxide of Al and Ti 1.5 eV too high. So a change in the barrier for electrons between insulators was no better than predicting none.", "caveats": ["By our own rule, a cell is partly crystallised if its cations' strongest Bragg peak is over half a perfect crystal's. Glassy ones have 0.15 to 0.4 of it, and some lie between.", "The hybrid's gaps of these glasses can miss those of real films by about 2 eV either way. Silica's is 9.9 eV against a measured 8.9 (Afanas'ev and Stesmans, 2000), and MgO's barriers on GaN are 2.3 eV for holes and 0.1 for electrons, against a measured 1.2 and 2.8 (Supardan and colleagues, 2019)."], "quench_ps": 14.4, "partly_crystallised": false, "density_g_cm3": 4.544, "optical_permittivity_zz": 4.189, "gap_ev": {"r2scan": 3.884, "hse06": 4.864, "dielectric_dependent_pbe0": 5.527, "dielectric_dependent_pbe0_with_vibrations": 5.339}, "cations": {"Al": {"anions_around": 4.762, "median_bond_angstrom": 1.833}, "Zr": {"anions_around": 6.714, "median_bond_angstrom": 2.145}}, "largest_force_left_ev_angstrom": 0.059, "structure_from_learned_potential": {"lattice_angstrom": [[11.033, 0.0, 0.0], [0.0, 11.033, 0.0], [0.0, 0.0, 11.033]], "sites_fractional": [["N", 0.6266, 0.6821, 0.5412], ["O", 0.7395, 0.8299, 0.0867], ["Zr", 0.886, 0.1773, 0.833], ["Zr", 0.9315, 0.8258, 0.143], ["Al", 0.9494, 0.8979, 0.6649], ["O", 0.5449, 0.4593, 0.583], ["O", 0.6605, 0.0647, 0.1987], ["Al", 0.1379, 0.6838, 0.2929], ["Al", 0.3486, 0.4925, 0.0437], ["O", 0.2793, 0.8943, 0.4217], ["Al", 0.7895, 0.0242, 0.2954], ["O", 0.3566, 0.351, 0.9629], ["O", 0.1854, 0.6677, 0.739], ["Al", 0.0439, 0.5534, 0.0813], ["Al", 0.6104, 0.4149, 0.0079], ["Al", 0.1617, 0.9873, 0.4747], ["Zr", 0.0772, 0.6402, 0.5915], ["O", 0.0364, 0.466, 0.595], ["Al", 0.489, 0.6082, 0.6316], ["O", 0.1795, 0.4519, 0.0757], ["O", 0.6879, 0.6565, 0.7949], ["O", 0.2666, 0.4124, 0.311], ["Zr", 0.059, 0.7519, 0.8668], ["Zr", 0.4301, 0.1263, 0.5823], ["O", 0.2415, 0.3414, 0.7707], ["O", 0.4588, 0.2277, 0.2113], ["O", 0.0652, 0.2031, 0.7746], ["Al", 0.3878, 0.9584, 0.3178], ["O", 0.8087, 0.1963, 0.3252], ["O", 0.0662, 0.9223, 0.777], ["O", 0.6506, 0.6545, 0.3015], ["O", 0.8267, 0.2645, 0.6099], ["O", 0.5027, 0.505, 0.09], ["O", 0.3991, 0.0074, 0.7487], ["Zr", 0.6582, 0.337, 0.6817], ["Zr", 0.8407, 0.3391, 0.2094], ["Zr", 0.6504, 0.8157, 0.4164], ["O", 0.5734, 0.3946, 0.8521], ["O", 0.0092, 0.1823, 0.9934], ["O", 0.4372, 0.0869, 0.3987], ["O", 0.7271, 0.5322, 0.0059], ["Al", 0.7714, 0.9093, 0.9526], ["O", 0.051, 0.883, 0.5353], ["O", 0.6687, 0.0122, 0.4109], ["N", 0.6969, 0.3016, 0.0984], ["O", 0.9128, 0.0178, 0.1837], ["Zr", 0.1655, 0.2824, 0.9302], ["Zr", 0.3788, 0.1404, 0.0862], ["O", 0.9229, 0.6725, 0.4573], ["O", 0.9163, 0.844, 0.9492], ["Zr", 0.1562, 0.2663, 0.6191], ["O", 0.3093, 0.6303, 0.9719], ["O", 0.4774, 0.8271, 0.3573], ["O", 0.1131, 0.0737, 0.3437], ["O", 0.1102, 0.9249, 0.0837], ["Al", 0.5738, 0.7512, 0.8495], ["Al", 0.9283, 0.8486, 0.4287], ["N", 0.6056, 0.2254, 0.5239], ["Al", 0.3371, 0.7386, 0.4021], ["O", 0.2494, 0.8412, 0.8922], ["N", 0.2193, 0.0864, 0.6027], ["Zr", 0.7832, 0.672, 0.6498], ["O", 0.1861, 0.6713, 0.4457], ["O", 0.4712, 0.2358, 0.7305], ["O", 0.6511, 0.893, 0.8484], ["O", 0.0344, 0.806, 0.3002], ["O", 0.8413, 0.3554, 0.8425], ["O", 0.5828, 0.0117, 0.6272], ["O", 0.2536, 0.1224, 0.9275], ["O", 0.0594, 0.5465, 0.2568], ["Al", 0.9109, 0.5879, 0.3189], ["Zr", 0.6557, 0.6652, 0.1129], ["Al", 0.8642, 0.475, 0.9433], ["Zr", 0.6627, 0.5178, 0.4345], ["O", 0.5343, 0.7367, 0.0016], ["O", 0.8668, 0.65, 0.1761], ["Al", 0.6724, 0.1437, 0.063], ["Zr", 0.3907, 0.4278, 0.4334], ["O", 0.0204, 0.2682, 0.4912], ["Al", 0.4092, 0.3705, 0.8054], ["O", 0.7759, 0.0697, 0.9605], ["Al", 0.155, 0.3597, 0.2148], ["O", 0.9866, 0.5783, 0.9232], ["O", 0.8086, 0.8541, 0.5593], ["O", 0.9415, 0.4239, 0.0777], ["Al", 0.9039, 0.3873, 0.5312], ["Zr", 0.0794, 0.0879, 0.1449], ["O", 0.325, 0.2984, 0.5389], ["Al", 0.9786, 0.1639, 0.3799], ["O", 0.899, 0.0312, 0.4356], ["N", 0.9539, 0.7291, 0.7094], ["O", 0.6984, 0.1702, 0.7637], ["O", 0.2103, 0.2288, 0.1268], ["O", 0.2869, 0.714, 0.2419], ["O", 0.3924, 0.5231, 0.745], ["O", 0.4003, 0.6113, 0.4864], ["Zr", 0.5652, 0.0548, 0.8104], ["O", 0.0949, 0.7091, 0.0797], ["O", 0.0192, 0.2686, 0.2487], ["O", 0.5327, 0.1185, 0.9824], ["Zr", 0.2213, 0.0119, 0.7853], ["Zr", 0.2663, 0.8158, 0.0748], ["Al", 0.3267, 0.6566, 0.8143], ["O", 0.454, 0.7332, 0.7441], ["O", 0.8725, 0.0338, 0.707], ["O", 0.5494, 0.399, 0.3494], ["Zr", 0.5873, 0.1904, 0.3363], ["O", 0.8082, 0.8542, 0.3132], ["N", 0.8333, 0.4491, 0.3674], ["N", 0.344, 0.9722, 0.1581], ["O", 0.7795, 0.4883, 0.5982], ["Zr", 0.7445, 0.0877, 0.5687]]}, "structure_after_r2scan": {"lattice_angstrom": [[11.272, 0.09, 0.023], [0.09, 10.798, -0.121], [0.023, -0.121, 10.776]], "sites_fractional": [["N", 0.6327, 0.6912, 0.5624], ["O", 0.7398, 0.812, 0.0862], ["Zr", 0.8853, 0.1976, 0.8261], ["Zr", 0.9331, 0.8152, 0.1483], ["Al", 0.9671, 0.9058, 0.6722], ["O", 0.565, 0.4632, 0.6015], ["O", 0.6559, 0.0514, 0.1983], ["Al", 0.1415, 0.6739, 0.2709], ["Al", 0.3403, 0.494, 0.0728], ["O", 0.2913, 0.8927, 0.4201], ["Al", 0.7915, 0.0195, 0.2918], ["O", 0.3459, 0.3544, 0.9763], ["O", 0.1858, 0.6633, 0.7424], ["Al", 0.0017, 0.5498, 0.0727], ["Al", 0.5922, 0.4153, 0.0367], ["Al", 0.1697, 0.9894, 0.4685], ["Zr", 0.0864, 0.6439, 0.5859], ["O", 0.0433, 0.469, 0.5903], ["Al", 0.4819, 0.6006, 0.6274], ["O", 0.1214, 0.4361, 0.0422], ["O", 0.7144, 0.6293, 0.8256], ["O", 0.2752, 0.4503, 0.2222], ["Zr", 0.061, 0.7512, 0.8725], ["Zr", 0.4557, 0.122, 0.5858], ["O", 0.2516, 0.3296, 0.7653], ["O", 0.4321, 0.2511, 0.2375], ["O", 0.0446, 0.2587, 0.765], ["Al", 0.3999, 0.9552, 0.3154], ["O", 0.8048, 0.1914, 0.3218], ["O", 0.083, 0.9255, 0.7858], ["O", 0.6654, 0.6536, 0.318], ["O", 0.8284, 0.2667, 0.621], ["O", 0.4895, 0.5125, 0.1256], ["O", 0.4175, 0.0098, 0.752], ["Zr", 0.6555, 0.3399, 0.7046], ["Zr", 0.829, 0.3418, 0.2068], ["Zr", 0.6553, 0.8189, 0.429], ["O", 0.5576, 0.4007, 0.8767], ["O", 0.0039, 0.1745, 0.9793], ["O", 0.4518, 0.0831, 0.3987], ["O", 0.6986, 0.5387, 0.04], ["Al", 0.7756, 0.9002, 0.9571], ["O", 0.0609, 0.887, 0.5356], ["O", 0.6771, 0.0108, 0.4123], ["N", 0.6701, 0.2931, 0.1235], ["O", 0.915, 0.0135, 0.1791], ["Zr", 0.1552, 0.2884, 0.9207], ["Zr", 0.3707, 0.1564, 0.0906], ["O", 0.9312, 0.6749, 0.4638], ["O", 0.9223, 0.8527, 0.9558], ["Zr", 0.166, 0.2783, 0.6049], ["O", 0.3068, 0.6226, 0.981], ["O", 0.4881, 0.8186, 0.3434], ["O", 0.113, 0.0712, 0.3359], ["O", 0.1226, 0.9144, 0.0711], ["Al", 0.5853, 0.7285, 0.8559], ["Al", 0.9346, 0.8509, 0.4308], ["N", 0.6134, 0.2201, 0.5275], ["Al", 0.342, 0.7305, 0.3924], ["O", 0.2756, 0.8296, 0.8807], ["N", 0.2284, 0.0919, 0.6015], ["Zr", 0.7927, 0.6804, 0.6625], ["O", 0.1952, 0.6625, 0.433], ["O", 0.4751, 0.251, 0.7237], ["O", 0.6695, 0.867, 0.8397], ["O", 0.0411, 0.8029, 0.3015], ["O", 0.7985, 0.3702, 0.8407], ["O", 0.5964, 0.998, 0.6269], ["O", 0.2472, 0.1183, 0.9286], ["O", 0.0618, 0.5227, 0.2655], ["Al", 0.9192, 0.5777, 0.3304], ["Zr", 0.6236, 0.6779, 0.1338], ["Al", 0.8152, 0.5113, 0.9262], ["Zr", 0.6701, 0.5172, 0.4513], ["O", 0.5181, 0.7482, 0.0038], ["O", 0.8862, 0.6355, 0.1818], ["Al", 0.6588, 0.1368, 0.0648], ["Zr", 0.392, 0.4173, 0.3611], ["O", 0.0186, 0.2645, 0.49], ["Al", 0.4041, 0.3753, 0.8139], ["O", 0.7561, 0.0617, 0.9581], ["Al", 0.1313, 0.3733, 0.1977], ["O", 0.9504, 0.5976, 0.9215], ["O", 0.818, 0.861, 0.5647], ["O", 0.8964, 0.4246, 0.0591], ["Al", 0.9083, 0.3862, 0.5395], ["Zr", 0.0772, 0.0834, 0.13], ["O", 0.3044, 0.33, 0.4869], ["Al", 0.9778, 0.1623, 0.3713], ["O", 0.9031, 0.0303, 0.4338], ["N", 0.9627, 0.7368, 0.7119], ["O", 0.6973, 0.1625, 0.7644], ["O", 0.1989, 0.2299, 0.1294], ["O", 0.2918, 0.7137, 0.231], ["O", 0.3833, 0.5225, 0.7409], ["O", 0.4171, 0.599, 0.4645], ["Zr", 0.5837, 0.0349, 0.8174], ["O", 0.0911, 0.6909, 0.0904], ["O", 0.0064, 0.2675, 0.2374], ["O", 0.5217, 0.1195, 0.9821], ["Zr", 0.243, 0.0034, 0.7815], ["Zr", 0.2824, 0.8196, 0.0705], ["Al", 0.3277, 0.6628, 0.8216], ["O", 0.4665, 0.7228, 0.7506], ["O", 0.887, 0.0419, 0.7127], ["O", 0.57, 0.3948, 0.3557], ["Zr", 0.5959, 0.1931, 0.3352], ["O", 0.8148, 0.8487, 0.3139], ["N", 0.8362, 0.4435, 0.3768], ["N", 0.3548, 0.979, 0.1542], ["O", 0.7955, 0.4998, 0.607], ["Zr", 0.7554, 0.087, 0.5707]]}, "run_times": ["r²SCAN and HSE06 on the channel's crystal in our DFT code (8 atoms): 8 s on 16 vCPUs (Intel Xeon).", "melt, quench and vibrations of the glass with PET-MAD, 6 runs (112 atoms): 887 to 1,583 s each on 4 vCPUs (AMD EPYC, Intel Xeon).", "r²SCAN relaxation of the glass in our DFT code, 6 runs (112 atoms): 114 to 957 s each on 16 vCPUs (AMD EPYC).", "levels of the glass in our DFT code, once with HSE06 and twice with dielectric-dependent PBE0, 6 runs (112 atoms): 192 to 459 s each on 16 vCPUs (AMD EPYC, Intel Xeon).", "melt and quench of the insulator on the channel with PET-MAD, 10 runs (286 atoms): 1,195 to 3,772 s each on 16 vCPUs (AMD EPYC).", "r²SCAN relaxation of the stack in our DFT code, 10 runs (382 atoms): 178 to 679 s each on 16 vCPUs (AMD EPYC, Intel Xeon)."]}